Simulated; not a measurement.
{"formula": "K2TeCl4", "space_group": "I4/mmm", "property": "effective masses", "method": {"name": "r²SCAN+rVV10 without spin–orbit coupling or phonons, as the bare bands' conductivity masses, averaged over each edge's carriers at 300 K", "program": "The DFT code and BoltzTraP2 26.3.1", "known_error": "In our tests against HSE06 with spin–orbit coupling, r²SCAN's mean masses were 8% off for the electrons of 12 semiconductors and 13% off for the holes of nine, which were mostly too light."}, "notes": ["A carrier's mass is the harmonic mean over directions.", "The distance to the next band is the least at one k-point, among the states within 0.1 eV of the edge.", "Spin–orbit coupling on its heavy atoms can change the masses markedly.", "Coordinates of k are in the reciprocal axes of the conventional cell.", "The remaining notes are on the crystal's structure and ground state.", "The gap of a halide in r²SCAN+rVV10 is typically 25 to 35% too narrow, by our tests."], "structure": {"cell": {"a": 7.247, "c": 7.954}, "sites": [["K", "4d", 0, 0.5, 0.25], ["Te", "2a", 0, 0, 0], ["Cl", "8h", 0.2542, 0.2542, 0]], "relaxed_in": "r²SCAN+rVV10", "starting_structure": "a calculated one from the Alexandria database"}, "values": {"electron_mass_mₑ": 0.82, "electron_masses_by_direction_mₑ": {"in the ab plane": 0.57, "along c": 5.3}, "electron_density_of_states_mass_mₑ": 2.8, "effective_density_of_conduction_states_at_300_K_per_cm3": 1.2e+20, "conduction_bottom_at": "near k = (0.55, 0, 0)", "distance_to_the_next_conduction_band_eV": 0.51, "hole_mass_mₑ": 3.0, "hole_masses_by_direction_mₑ": {"in the ab plane": 3.6, "along c": 2.2}, "hole_density_of_states_mass_mₑ": 2.8, "effective_density_of_valence_states_at_300_K_per_cm3": 1.2e+20, "valence_top_at": "zone-boundary point k = (0, 0, 1)", "distance_to_the_next_valence_band_eV": 1.53}, "ground_state": {"method": "r²SCAN+rVV10", "program": "dft", "energy_above_hull_meV_per_atom": 50, "magnetic_order": "none"}, "run_times": {"this_property": ["r²SCAN+rVV10 single point with band energies (7 atoms, 75 k-points, bands at 36 k-points): 7 s on 4 vCPUs (Intel Xeon).", "r²SCAN+rVV10 single point with band energies, 5 runs (7 atoms, 75 k-points): from 10 s (bands at 195 k-points) to 14 s (bands at 320 k-points) on 16 vCPUs (Intel Xeon), summing to 61 s.", "BoltzTraP2, band interpolation and Boltzmann transport (7 atoms, 3 bands, 556 irreducible k-points): 12 s on 4 vCPUs (Intel Xeon).", "Together these used 18 vCPU-minutes."]}}